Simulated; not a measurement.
{"title": "SiH₂Cl₂(g) + H* → SiH₂Cl* + HCl(g), at a surface N adatom on H-covered InN(0001)-2×2 with N adatoms", "sort": "exchange with a surface group", "process": "epitaxy on InN from the vapour, or its doping, pretreatment or contamination", "equation": "SiH₂Cl₂(g) + H* → SiH₂Cl* + HCl(g)", "surface": "H-covered InN(0001)-2×2 with N adatoms: the face that ends in In, with one adatom over a hollow and one rest atom in each 2×2 unit. Each dangling bond bears H. The site is a surface N atom. In the equation, * marks a group on the surface.", "molecules": ["dichlorosilane"], "series": [{"series": "exchange with a surface group, as the reaction changes (crystal: InN; face: (0001)-2×2 with N adatoms; cover of the other sites: H; at a surface N adatom)", "what_changes": "the reaction", "here": "SiH₂Cl₂(g) + H* → SiH₂Cl* + HCl(g)"}, {"series": "exchange with a surface group, as the crystal changes (reaction: SiH₂Cl₂(g) + H* → SiH₂Cl* + HCl(g); face: (0001)-2×2 with N adatoms; cover of the other sites: H; at a surface N adatom)", "what_changes": "the crystal", "here": "InN"}, {"series": "exchange with a surface group, as the face changes (reaction: SiH₂Cl₂(g) + H* → SiH₂Cl* + HCl(g); crystal: InN; cover of the other sites: H)", "what_changes": "the face", "here": "(0001)-2×2 with N adatoms, at a surface N adatom"}], "method": {"slab": "The slab has 8 atomic layers, and was built at the bulk's r²SCAN+rVV10 lattice constants. Its lowest two layers are held, as is the underside's ending of H on three dangling bonds in four and BF₃ on the fourth. The top's reconstruction and cover were chosen, and weren't tested against others. For this record DFT relaxed all but the 45 held atoms of the slab's 126 (In₄₈B₃N₅₁H₁₅F₉), in a periodic cell of 12.25 by 12.25 Å at 120° (1.30 nm²) that is 30 Å high.", "dft": "Plane-wave PAW DFT in our DFT code, with a cutoff of 570 eV (around which the plane waves fade out), a 2×2 mesh of k-points shifted from Γ by 0.5 and 0.5 of a step, Gaussian smearing of 0.02 eV and a dipole correction. Each gas is one molecule in a box, at the same cutoff. Structures were converged on r²SCAN+rVV10's own forces, to 0.03 eV/Å unless a doubt says otherwise, by our optimiser, in which a learned potential only chooses the next point. Each energy is then a single point with a search for lower electronic states, magnetic ones included. The values in HSE06-D3(BJ), rev-vdW-DF2 and RPBE are such single points on r²SCAN+rVV10's structures, and not those methods' own minima or saddles. RPBE has no dispersion term, so can put a state that dispersion binds, as it does a large adsorbed molecule, far too high.", "search": "Paths were searched with the potential PET-MAD (PET-MAD-S 1.6, learned from r²SCAN without spin), with D3(BJ) added. From 2 choices of reacting atoms it relaxed 329 poses with the bonds half made, tried to climb from 51 of them to saddles, and drove the bonds from 30 other starts, and found 3 paths, repeats included. The choices were of these sorts: the molecule's Cl atom bonds to the surface group's H atom, and the rest of the molecule stays on the surface; the molecule's Si atom gives one of its own H atoms to the leaving group, and takes the surface's. One of the lowest paths was then tried in DFT. A path, or another reaction altogether, may exist.", "zero_point_terms": "They are harmonic, from the vibrations of 10 atoms at and around the reacting bonds, with all the others held. Each is for r²SCAN+rVV10's own states, and needn't suit a method whose value is between others.", "warnings": "The optimiser's points go through the program's interface for dynamics, which can warn of a trajectory's energy whenever the search jumps to an unrelated structure. A real change of electronic state at a given structure shows against its single point, and is then listed as a doubt."}, "known_errors": ["This sort of step hasn't been checked against measurements. Where 17 of our saddles' energies from the gas were set against experiments, mostly for small molecules on silicon and metals, r²SCAN+rVV10 was off by 0.38 eV on average (70% of their mean size), and too low in 16. On the same structures the error was 0.30 eV (55%) in rev-vdW-DF2, 0.28 eV (51%) in RPBE.", "In 94 random steps of this kind, a second search with two to four times the tries found a path more than 0.1 eV lower, or one with no barrier, in 6, where barriers averaged 1.0 eV. Six slower ones hadn't ended, and neither search can find a mechanism that wasn't among its routes.", "On our structures, mostly of non-metals, VASP's single points repeated 133 of r²SCAN+rVV10's barriers to 0.008 eV on average (1% of their mean size), and 159 reaction energies to 0.012 eV (1%). A finer k-mesh moved such values by under 0.01 eV on average (under 1%), and by 0.17 eV at most.", "Energies are electronic ones, extrapolated to no smearing, with no zero-point, thermal or entropy terms and no spin–orbit coupling. They hold for this slab and coverage, and the slab's size wasn't varied for this case."], "reacting_bonds": {"where_the_product's_search_began": "the molecule's Si atom gives one of its own H atoms to the leaving group, and takes the surface's", "bonds_to_form": ["Si127–N119", "Si127–H125", "H130–Cl128"], "bonds_to_break": ["Si127–Cl128", "Si127–H130", "N119–H125"]}, "outcome": "No path for this step was found, so the barrier is unknown. One search ended thus: “The search hadn't ended after 540 DFT calculations.” The product is the lowest that a separate search with the potential found, relaxed by DFT.", "values": [{"quantity": "barrier", "definition": "No path was found.", "eV": null}, {"quantity": "adsorption energy", "definition": "The energy of the adsorbed complex less that of the reactants apart. It's negative where the gas binds, before it reacts. Only places near the reacting sites were searched.", "eV": {"r²SCAN+rVV10": -0.48, "HSE06-D3(BJ)": -0.62, "rev-vdW-DF2": -0.35, "RPBE": 0.4}, "agreement": "The slab's 3 methods with dispersion agree on the sign, and span 0.27 eV, or 56% of r²SCAN+rVV10's value. RPBE, without dispersion, has the opposite sign to r²SCAN+rVV10.", "zero_point_term_to_add_eV": {"r²SCAN+rVV10": 0.01}}, {"quantity": "reaction energy", "definition": "The energy of the products apart less that of the reactants apart. It's negative where the step releases energy.", "eV": {"r²SCAN+rVV10": -0.22, "HSE06-D3(BJ)": -0.39, "rev-vdW-DF2": -0.11, "RPBE": 0.3}, "agreement": "The slab's 3 methods with dispersion agree on the sign, and span 0.28 eV, or 127% of r²SCAN+rVV10's value. RPBE, without dispersion, has the opposite sign to r²SCAN+rVV10.", "zero_point_term_to_add_eV": {"r²SCAN+rVV10": -0.12}}], "states": {"about": "All of these are r²SCAN+rVV10's, unless a key names another method. An atom's number is its place in the cell, and a bonded neighbour is any atom within about 1.3 times the sum of the covalent radii, which at a saddle can be a mere contact. Energies count from the surface before the step, with any arriving gas far away. Stiff vibrations are the harmonic ones above 1300 cm⁻¹, of the atoms around the reacting bonds alone. A slab's gap and edges are those of the whole thin slab at its k-points, surface states and underside included, so they aren't the material's own. Those points omit Γ, so they can overstate even the slab's gap, and serve only to compare states. Where a molecule has no bound empty level, its LUMO is a state of its box. The dipole is the whole cell's, and is positive where its positive end is on top.", "in_order": [{"state": "the surface before the step", "is": "a minimum", "lengths_Å": {"N119–H125": 1.02}, "stiff_vibrations_per_cm": [3474], "bonded_neighbours_Å": {"N119": "H125 1.02, In10 2.25, In7 2.26, In6 2.26", "H125": "N119 1.02"}, "bader_charges_e": {"N119": -1.35, "H125": 0.35}, "gap_eV": {"r²SCAN+rVV10": 1.17, "HSE06-D3(BJ)": 1.77}, "band_edges_from_the_vacuum_eV": {"r²SCAN+rVV10": {"highest_filled": -5.23, "lowest_empty": -4.07}, "HSE06-D3(BJ)": {"highest_filled": -5.61, "lowest_empty": -3.83}}, "dipole_e_Å": 1.78}, {"state": "the arriving gas", "is": "a molecule of SiH₂Cl₂", "lengths_Å": {"H130–Cl128": 2.87, "Si127–Cl128": 2.04, "Si127–H130": 1.47}, "stiff_vibrations_per_cm": [2268, 2280], "bonded_neighbours_Å": {"Si127": "H131 1.47, H130 1.47, Cl128 2.04, Cl129 2.04", "Cl128": "Si127 2.04", "H130": "Si127 1.47"}, "bader_charges_e": {"Si127": 2.91, "Cl128": -0.78, "H130": -0.68}, "homo_lumo_gap_eV": {"r²SCAN+rVV10": 7.38, "HSE06-D3(BJ)": 8.03}}, {"state": "the adsorbed complex", "is": "a minimum off the path, the lowest that was found with the gas whole, which may lie at another site", "energy_eV": -0.48, "lengths_Å": {"H130–Cl128": 2.88, "Si127–Cl128": 2.04, "Si127–H130": 1.47, "Cl128–In1": 3.47, "Cl129–In6": 3.48}, "stiff_vibrations_per_cm": [2235, 2279, 3472], "bonded_neighbours_Å": {"In1": "N23 2.16, N13 2.16, N16 2.24, N120 2.26", "In6": "N20 2.16, N17 2.16, N16 2.24, N119 2.26", "Si127": "H130 1.47, H131 1.48, Cl129 2.04, Cl128 2.04", "Cl128": "Si127 2.04", "Cl129": "Si127 2.04", "H130": "Si127 1.47"}, "bader_charges_e": {"In1": 1.54, "In6": 1.54, "Si127": 2.89, "Cl128": -0.79, "Cl129": -0.79, "H130": -0.67, "sum over the atoms from the gas": -0.05}, "gap_eV": {"r²SCAN+rVV10": 1.17, "HSE06-D3(BJ)": 1.78}, "dipole_e_Å": 1.98}, {"state": "the surface after the step", "is": "a minimum", "lengths_Å": {"Si127–N119": 1.67, "Si127–H125": 1.48, "N119–H125": 2.7}, "stiff_vibrations_per_cm": [2210, 2211], "bonded_neighbours_Å": {"N119": "Si127 1.67, In7 2.23, In10 2.23, In6 2.53", "H125": "Si127 1.48", "Si127": "H125 1.48, H131 1.48, N119 1.67, Cl129 2.18"}, "bader_charges_e": {"N119": -1.92, "H125": -0.7, "Si127": 2.92}, "gap_eV": {"r²SCAN+rVV10": 1.2, "HSE06-D3(BJ)": 1.81}, "band_edges_from_the_vacuum_eV": {"r²SCAN+rVV10": {"highest_filled": -5.5, "lowest_empty": -4.3}, "HSE06-D3(BJ)": {"highest_filled": -5.89, "lowest_empty": -4.08}}, "dipole_e_Å": 1.59, "other_bonds_since_the_reactants": "In6–Cl129 formed"}, {"state": "the leaving gas", "is": "a molecule of HCl", "lengths_Å": {"H130–Cl128": 1.28}, "stiff_vibrations_per_cm": [2972], "bonded_neighbours_Å": {"Cl128": "H130 1.28", "H130": "Cl128 1.28"}, "bader_charges_e": {"Cl128": -0.29, "H130": 0.29}, "homo_lumo_gap_eV": {"r²SCAN+rVV10": 7.77, "HSE06-D3(BJ)": 8.29}}]}, "structures": {"about": "Positions in Å of the reacting groups and the atoms that hold them, with the vacuum along +z. The slab is periodic in its plane, so two bonded atoms may be printed a cell apart. The minima and saddles are r²SCAN+rVV10's.", "the surface before the step": "In6 4.00 3.68 17.30; In7 1.19 5.31 17.30; In10 4.00 6.94 17.30; N119 3.07 5.31 18.55; H125 3.07 5.31 19.57", "the surface after the step": "In6 4.03 3.63 17.26; In7 1.18 5.34 17.28; In10 3.98 6.96 17.28; N119 2.96 5.48 18.61; H125 2.09 4.56 20.99; Si127 3.26 4.97 20.17; Cl129 4.35 3.09 20.00; H131 4.20 5.77 20.99"}, "run_times": ["relaxations with the learned potential PET-MAD and D3(BJ) (126 atoms): 28 s on 8 vCPUs (Intel Xeon).", "search for the step's paths with the learned potential PET-MAD and D3(BJ), 2 runs (131 atoms): 9,321 to 10,075 s each on 16 vCPUs (AMD EPYC, Intel Xeon).", "r²SCAN+rVV10 relaxation in our DFT code, with the learned potential PET-MAD choosing the steps, 8 runs (126 to 131 atoms): 95 to 630 s each on 16 vCPUs (AMD EPYC, Intel Xeon).", "r²SCAN+rVV10 single point in our DFT code, with a search for lower electronic states, 8 runs (126 to 131 atoms): 167 to 587 s each on 16 vCPUs (AMD EPYC, Intel Xeon, Intel Xeon 6975P-C).", "r²SCAN+rVV10 relaxation of a molecule in our DFT code, with the learned potential PET-MAD choosing the steps, 2 runs (2 to 5 atoms): 24 to 145 s each on 8 vCPUs (Intel Xeon).", "r²SCAN+rVV10 single point of a molecule in our DFT code, with a search for lower electronic states, 2 runs (2 to 5 atoms): 27 to 145 s each on 8 vCPUs (Intel Xeon).", "r²SCAN+rVV10 search for saddles and their ends in our DFT code, with the learned potential PET-MAD choosing the steps, 2 runs (131 atoms): 19,953 to 26,681 s each on 16 vCPUs (AMD EPYC, Intel Xeon).", "search for the lowest product with the learned potential PET-MAD and D3(BJ) (131 atoms): 741 s on 16 vCPUs (AMD EPYC).", "rev-vdW-DF2 single point of a molecule in our DFT code, with a search for lower electronic states, 2 runs (2 to 5 atoms): 22 to 32 s each on 8 vCPUs (AMD EPYC, Intel Xeon).", "RPBE single point of a molecule in our DFT code, with a search for lower electronic states, 2 runs (2 to 5 atoms): 13 to 22 s each on 8 vCPUs (AMD EPYC, Intel Xeon).", "HSE06-D3(BJ) single point of a molecule in our DFT code, with a search for lower electronic states, 2 runs (2 to 5 atoms): 30 to 31 s each on 8 vCPUs (AMD EPYC, Intel Xeon).", "rev-vdW-DF2 single point in our DFT code, with a search for lower electronic states, 4 runs (126 to 131 atoms): 234 to 681 s each on 16 vCPUs (AMD EPYC, Intel Xeon).", "RPBE single point in our DFT code, with a search for lower electronic states, 4 runs (126 to 131 atoms): 162 to 830 s each on 16 vCPUs (AMD EPYC, Intel Xeon).", "HSE06-D3(BJ) single point in our DFT code, with a search for lower electronic states (126 atoms): 1,490 s on 16 vCPUs (AMD EPYC).", "HSE06-D3(BJ) single point in our DFT code, with a search for lower electronic states, 3 runs (129 to 131 atoms): 33 to 40 s each on one H100.", "r²SCAN+rVV10 force constants by finite differences in our DFT code, 4 runs (126 to 131 atoms): 1,113 to 2,135 s each on 16 vCPUs (AMD EPYC, Intel Xeon).", "r²SCAN+rVV10 force constants by finite differences in our DFT code, 2 runs (2 to 5 atoms): 58 to 119 s each on 8 vCPUs (AMD EPYC 9755, Intel Xeon)."]}